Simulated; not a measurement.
{"formula": "Li2NpSe3", "space_group": "Cmmm", "property": "orbital make-up of the electronic states", "method": {"name": "r²SCAN, with Löwdin's projections of the states", "program": "our DFT code", "known_error": "In our tests on 61 crystals, our DFT code and VASP agreed within 0.05 eV on a centre and 1 point on a share nine times in ten, but another choice of orbitals often changes a share by 10 to 60% of itself, and typically moves a centre by 0.1 eV, or by 0.3 for an early metal's d and 0.7 for a metal's p."}, "notes": ["Our DFT code projects the states on free atoms' orbitals, made orthogonal by Löwdin's method, and our own script averages over energy, so counts and shares are approximate.", "A shell's centre is the mean energy of the middle 80% of its filled states, over all its element's atoms, and its marks are the means around their 10% and 90% points. Its count includes its share of the bonds, so a formally empty shell has one too.", "Energies are from the valence-band top, and states are counted down to −12 eV, or −17 for Np 6d and Se 4p. A shell may have gaps between its marks, so its centre is a mean and needn't be a level. Weight in a distant band can pull a mark far out, and the centre too.", "In reality the 5f states of Np are much changed by spin–orbit coupling and by correlation, which are left out, so their figures are only a rough guide.", "The shares of the highest filled and the lowest empty state are means over any states that are degenerate with them. Those within 0.3 eV can differ, since a flatter band nearby can outweigh that state.", "The rest of the states lies in shells that aren't named, such as most elements' outer s, or in no orbital, as between the atoms. Most metals' empty p shells aren't projected on, so their neighbours' counts and shares take in part of that weight.", "The d shell of Np is wide enough to take in part of the neighbours' states, so its weight in the filled states can be too high.", "These states are calculated without spin–orbit coupling, which would split Se 4p.", "The remaining notes are on the crystal's structure and ground state.", "A partly filled 5f shell has several states in r²SCAN, and a calculation can end in one that is up to 0.1 eV per atom above the lowest, with another gap and another ranking of the magnetic orders.", "The ground state's moments on neptunium are the spins alone, without the orbital moments that spin–orbit coupling brings. The real moments on neptunium, and their order, may be quite different, or they may vanish.", "r²SCAN puts the filled 5f levels of neptunium too high and the empty ones too low, so the real gap may be much wider than r²SCAN's.", "r²SCAN can choose the wrong magnetic order, or give one to a crystal that really has none."], "structure": {"cell": {"a": 5.666, "b": 12.508, "c": 4.189}, "sites": [["Li", "4i", 0, 0.1388, 0], ["Np", "2c", 0.5, 0, 0.5], ["Se", "2d", 0, 0, 0.5], ["Se", "4i", 0, 0.3502, 0]], "relaxed_in": "r²SCAN", "starting_structure": "a calculated one, made by putting other elements into a structure from the Materials Project or the Crystallography Open Database and relaxing it with the learned potential PET-OMat"}, "values": {"filled_shells": {"Np 6d": {"electrons_per_atom": 2.3, "centre_eV": null, "lower_mark_eV": null, "upper_mark_eV": -1.6}, "Np 5f": {"electrons_per_atom": 4.0, "centre_eV": -1.07, "lower_mark_eV": -2.0, "upper_mark_eV": -0.5}, "Se 4p": {"electrons_per_atom": 4.7, "centre_eV": -2.08, "lower_mark_eV": -3.3, "upper_mark_eV": -0.8}}, "shares_within_0.3_eV_of_the_valence_band_top_percent": {"Se 4p": 52, "Np 5f": 44, "Np 6d": 2, "the rest": 2}, "shares_within_0.3_eV_of_the_conduction_band_bottom_percent": {"Np 5f": 87, "Se 4p": 8, "Np 6d": 3, "the rest": 2}, "shares_of_the_highest_filled_state_percent": {"Se 4p": 54, "Np 5f": 43, "the rest": 3}, "shares_of_the_lowest_empty_state_percent": {"Np 5f": 94, "Se 4p": 3, "the rest": 3}}, "ground_state": {"method": "r²SCAN", "program": "our DFT code", "energy_above_hull_meV_per_atom": 14, "magnetic_order": "antiferromagnetic"}, "notes_on_the_results": {"notes": ["Part of Np 6d lies far down, among the s bands, which pull its lower mark down to −12.2 eV, and can pull its centre too, which comes out at −3.86 eV, so neither is given as a value.", "The remaining notes are on the crystal's structure and ground state.", "The crystal lies 14 meV per atom above another structure of this formula, one from Alexandria in space group Fddd."]}, "run_times": {"this_property": ["Our DFT code, r²SCAN single point with density of states (12 atoms, 105 k-points, 702-point k-mesh for the density of states, spin-polarised): 2.4 min on 16 vCPUs (Intel Xeon)."]}}